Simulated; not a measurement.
{"material": "amorphous Ga₄₆Zn₃₂Mg₂₂ oxide", "family": "amorphous oxide semiconductors", "design": {"base": "Ga", "second": "Zn", "second_percent": 32, "third": "Mg", "third_percent": 22, "fourth": null, "fourth_percent": 0}, "nominal_atomic_percent": {"Ga": 20.63, "Mg": 9.87, "O": 55.16, "Zn": 14.35}, "method": "One cell of this glass, which learned potentials quenched from the melt and DFT then relaxed. One cell's values scatter about the glass's. Springs kept the hot anions from pairing. So fast a quench leaves more disorder than a real glass has, and the composition may really crystallise or unmix. VASP then calculated the cells in r²SCAN+rVV10 at one k-point, without spin. A cell counts as relaxed if no force is over 0.15 eV/Å. A learned potential proposes how the ions follow a strain or a field, and directions in which it slides are pinned. That can leave one cell's modulus a fifth too high. The moduli are Voigt's averages, an upper bound. Neighbours are counted within 1.32 times the cation's usual distance to its three nearest anions, and their means are over the cations. The mean bond length averages each kind of bond's median. The formation energy is from the elements' crystals and molecules, whose runs had their own cutoff and k-meshes, with no correction. The electrons' responses are plain r²SCAN's. The spectrum is of independent electrons on a finer mesh, with the empty bands raised by HSE06's shift. Tauc's line is fitted where α is 30,000 to 200,000 per cm, and no gap is given where it ends well below the cells' lowest transitions. The index is at 633 nm, from ε∞ in a finite field, with that spectrum's dispersion.", "check_against_measurements": {"summary": "Against measurements on dense films and bulk glasses of oxides and oxynitrides, this method's mean error, and its root-mean-square error in a change, were: density 1% low and 5% (45 cases); Young's modulus 18% low and 21% (29 cases); index 1% high and 3% (34 cases); dielectric constant κ 3% low and 37% (76 cases); Tauc gap 13% low and 23% (31 cases, and 1 with no value). Over amorphous materials of all sorts, they were 1% high and 2% for 50 bond lengths, and 1% high and 13% for 53 coordination numbers. No formation energy or thermal conductivity was compared.", "properties": {"density": {"bar": "met", "least_change_taken_as_resolved": "12%"}, "Young's modulus": {"bar": "missed, with an error in a change of 21% (23% among films), against a bar of 11% and 64% for predicting no change", "least_change_taken_as_resolved": "26%"}, "refractive index": {"bar": "missed, with an error in a change of 4.1% among films, against a bar of 3.5% and 19% for predicting no change", "least_change_taken_as_resolved": "7%"}, "dielectric constant κ": {"bar": "missed, with an error in a change of 37% (45% among films), against a bar of 15% and 90% for predicting no change", "least_change_taken_as_resolved": "57%"}, "mean bond length": {"bar": "missed, with an error in a change of 2.7% among films, against a bar of 2% and 22% for predicting no change", "least_change_taken_as_resolved": "4%"}, "mean coordination number": {"bar": "missed, with an error in a change of 13% (15% among films), against a bar of 10% and 69% for predicting no change", "least_change_taken_as_resolved": "17%"}}}, "atoms_in_the_cell": {"Ga": 20, "Mg": 10, "O": 54, "Zn": 14}, "density_g_per_cm3": 4.938, "youngs_modulus_gpa": 107.337, "mean_coordination": 4.455, "mean_bond_length_angstrom": 1.953, "formation_energy_ev_per_atom": -2.06, "static_dielectric_constant": 11.698, "refractive_index": 1.894, "bulk_modulus_gpa": 100.218, "shear_modulus_gpa": 40.612, "electronic_dielectric_constant": 3.469, "hse06_gap_between_levels_at_gamma_ev": 3.109, "failures": [], "structure_from_the_learned_potential": {"cubic_cell_side_angstrom": 10.509, "positions_angstrom": {"Ga": [[1.089, 8.018, 0.491], [9.005, 4.531, 4.155], [3.894, 0.239, 5.797], [1.163, 0.184, 2.302], [6.096, 1.259, 0.508], [3.622, 2.887, 9.952], [6.112, 10.437, 3.195], [3.14, 5.214, 8.253], [3.67, 5.7, 4.047], [1.773, 8.055, 7.787], [1.562, 8.716, 4.753], [7.06, 8.783, 0.171], [3.906, 2.214, 2.535], [3.749, 3.283, 5.535], [6.429, 5.169, 5.874], [8.855, 0.576, 4.203], [5.824, 5.541, 9.057], [6.767, 7.735, 3.434], [9.889, 9.953, 6.792], [0.778, 3.208, 2.416]], "Mg": [[8.687, 2.745, 6.775], [5.913, 4.426, 1.786], [9.289, 8.844, 2.463], [6.686, 10.162, 6.212], [5.698, 2.426, 7.989], [1.236, 4.949, 5.971], [6.466, 2.324, 4.819], [3.485, 8.213, 2.625], [3.846, 7.983, 9.978], [3.047, 5.346, 1.178]], "O": [[7.568, 0.12, 0.212], [10.216, 0.33, 8.386], [10.415, 8.22, 3.947], [7.76, 2.489, 8.525], [4.751, 4.005, 8.872], [8.057, 8.083, 9.336], [2.82, 9.241, 8.788], [9.341, 5.125, 10.027], [6.668, 5.443, 0.139], [1.253, 4.923, 1.961], [5.008, 0.759, 7.199], [6.919, 2.86, 0.841], [2.42, 7.105, 3.941], [2.765, 7.389, 0.94], [0.715, 7.559, 9.25], [4.802, 6.029, 5.484], [5.487, 3.438, 6.265], [10.427, 0.359, 5.272], [5.003, 0.79, 1.941], [4.337, 6.594, 8.75], [7.954, 1.145, 5.879], [3.115, 9.084, 5.877], [5.338, 9.084, 10.275], [2.701, 3.851, 7.093], [2.288, 9.681, 3.3], [6.945, 5.778, 7.587], [2.126, 1.924, 9.405], [5.446, 0.454, 4.794], [7.711, 9.461, 3.787], [9.869, 0.242, 2.596], [7.418, 6.601, 4.698], [2.244, 6.422, 7.084], [5.687, 8.729, 7.174], [4.559, 5.833, 2.459], [4.905, 1.479, 9.671], [4.019, 3.477, 1.152], [2.532, 4.344, 4.54], [7.618, 7.812, 1.707], [8.115, 4.65, 2.54], [10.224, 5.715, 4.858], [2.318, 4.647, 9.857], [1.139, 9.862, 0.635], [2.063, 1.851, 2.456], [10.182, 3.001, 3.878], [10.201, 7.305, 1.429], [10.19, 2.785, 0.953], [7.8, 3.932, 5.397], [4.854, 3.102, 3.797], [2.771, 1.658, 5.461], [8.419, 8.869, 6.489], [7.484, 1.508, 3.244], [0.088, 3.256, 6.685], [0.614, 8.576, 6.49], [5.291, 8.704, 3.078]], "Zn": [[9.197, 7.468, 5.265], [4.77, 10.076, 8.654], [9.476, 6.888, 9.367], [0.511, 4.348, 0.006], [8.672, 0.903, 9.347], [1.331, 2.706, 7.948], [7.869, 3.85, 9.93], [7.242, 7.742, 7.619], [4.321, 7.614, 6.457], [8.528, 2.541, 1.951], [0.859, 2.047, 5.242], [1.48, 0.12, 9.413], [8.475, 6.032, 1.203], [0.648, 6.458, 3.141]]}}, "structure_relaxed_by_dft": {"cubic_cell_side_angstrom": 10.474, "positions_angstrom": {"Ga": [[1.073, 7.971, 0.471], [8.973, 4.519, 4.147], [3.879, 0.227, 5.786], [1.158, 0.191, 2.282], [6.072, 1.238, 0.508], [3.608, 2.894, 9.925], [6.093, 10.393, 3.188], [3.151, 5.204, 8.221], [3.654, 5.685, 4.031], [1.77, 8.051, 7.725], [1.523, 8.706, 4.732], [7.027, 8.743, 0.182], [3.898, 2.21, 2.536], [3.743, 3.271, 5.517], [6.421, 5.14, 5.861], [8.831, 0.56, 4.181], [5.826, 5.534, 9.043], [6.735, 7.68, 3.437], [9.826, 9.946, 6.763], [0.777, 3.211, 2.392]], "Mg": [[8.666, 2.732, 6.769], [5.909, 4.401, 1.808], [9.233, 8.819, 2.423], [6.658, 10.129, 6.205], [5.685, 2.422, 7.979], [1.246, 4.935, 5.948], [6.452, 2.313, 4.812], [3.463, 8.197, 2.626], [3.825, 7.978, 9.959], [3.053, 5.336, 1.174]], "O": [[7.562, 0.112, 0.233], [10.196, 0.358, 8.353], [10.361, 8.191, 3.896], [7.727, 2.463, 8.504], [4.747, 4.004, 8.837], [8.016, 8.05, 9.299], [2.812, 9.219, 8.761], [9.32, 5.094, 9.935], [6.661, 5.428, 0.166], [1.252, 4.928, 1.943], [5.002, 0.77, 7.178], [6.893, 2.843, 0.849], [2.403, 7.09, 3.933], [2.753, 7.362, 0.951], [0.728, 7.507, 9.189], [4.787, 5.993, 5.473], [5.478, 3.416, 6.259], [10.435, 0.326, 5.222], [4.967, 0.769, 1.936], [4.34, 6.597, 8.738], [7.97, 1.113, 5.881], [3.054, 9.053, 5.901], [5.305, 9.088, 10.266], [2.692, 3.836, 7.066], [2.292, 9.67, 3.296], [6.95, 5.754, 7.57], [2.107, 1.932, 9.39], [5.436, 0.46, 4.789], [7.696, 9.415, 3.766], [9.821, 0.254, 2.558], [7.406, 6.547, 4.701], [2.281, 6.416, 7.028], [5.635, 8.704, 7.143], [4.569, 5.824, 2.451], [4.88, 1.477, 9.637], [4.017, 3.484, 1.163], [2.51, 4.314, 4.503], [7.57, 7.77, 1.709], [8.091, 4.637, 2.526], [10.202, 5.698, 4.858], [2.326, 4.647, 9.828], [1.123, 9.815, 0.626], [2.056, 1.854, 2.441], [10.131, 2.98, 3.847], [10.128, 7.272, 1.391], [10.155, 2.775, 0.919], [7.779, 3.884, 5.384], [4.864, 3.109, 3.788], [2.76, 1.649, 5.436], [8.356, 8.851, 6.463], [7.448, 1.501, 3.246], [0.086, 3.252, 6.649], [0.544, 8.508, 6.457], [5.255, 8.663, 3.114]], "Zn": [[9.19, 7.447, 5.276], [4.742, 10.05, 8.626], [9.44, 6.861, 9.294], [0.518, 4.344, 10.459], [8.668, 0.914, 9.349], [1.32, 2.693, 7.917], [7.856, 3.821, 9.909], [7.193, 7.717, 7.582], [4.273, 7.562, 6.454], [8.508, 2.513, 1.949], [0.858, 2.043, 5.201], [1.484, 0.129, 9.386], [8.45, 6.006, 1.174], [0.636, 6.441, 3.121]]}}, "run_times": ["melt and quench on the learned potential PET-MAD-S 1.6 (with VASP's single points, to correct its pressure), 6 runs (96 to 98 atoms): 2,760 to 5,244 s each on 16 vCPUs (AMD EPYC).", "r²SCAN+rVV10 relaxation in VASP, 6 runs (96 to 98 atoms): 674 to 1,409 s each on 16 vCPUs (AMD EPYC).", "r²SCAN response to a field in VASP, 4 runs (96 to 98 atoms): 1,048 to 2,875 s each on 16 vCPUs (AMD EPYC, Intel Xeon).", "r²SCAN+rVV10 force constants in VASP, 4 runs (96 to 98 atoms): 1,195 to 1,357 s each on 16 vCPUs (AMD EPYC, Intel Xeon).", "r²SCAN+rVV10 elastic constants in VASP, 6 runs (96 to 98 atoms): 1,544 to 2,490 s each on 16 vCPUs (AMD EPYC, Intel Xeon).", "HSE06 levels in VASP, 4 runs (96 to 98 atoms): 186 to 213 s each on 16 vCPUs (Intel Xeon).", "r²SCAN optical spectrum in VASP, 4 runs (96 to 98 atoms): 1,423 to 1,817 s each on 16 vCPUs (AMD EPYC, Intel Xeon)."]}